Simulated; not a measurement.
{"series": "Core levels of the products of the adsorption of TiI4 on the close-packed faces of bare metals", "what_changes": "the metal", "about": "These values are gathered from the members' own records, and the series may have further members that aren't given here. A pair of members is compared in the methods that have both. The methods disagree on it if two put it in opposite orders, each by more than any stated margin, and it's otherwise too close to tell if one is within that margin. Signs are counted likewise. A percentage is null where the mean size is within the margin. Agreement between methods doesn't show that they're right.", "quantities": [{"quantity": "Ti 2p3/2 binding energy from the Fermi level, in eV", "methods_and_checks": ["Plane-wave PAW DFT in VASP 6.6.1, as the difference of total energies with and without a core hole, corrected on a surface for the hole's periodic images. Each functional takes the same structure, which r²SCAN+rVV10 in our DFT code relaxed, mostly from a learned potential's proposal. Each element's binding energies are tied to one measured line, so the functionals' agreement on their size shows little, and it's their changes between members that test them. The runs have a frozen core, and on our test molecules r²SCAN's 2p shifts of Al, Si, P and S were on average 6 to 7% larger than all-electron PySCF's, by up to 0.6 eV, and some metals' were off by as large a share or more. A small shift whose initial- and final-state parts nearly cancel can be off by a larger one. A member with unlike atoms of an element gives the sort that its note names. Unless the quantity names an element, that atom can be of another element from one member to the next, as the one that binds comes first. Outside metals each face has its own zero, its vacuum level, so a change of binding energy between faces includes that of their potentials, and spectra wouldn't show it as it stands. Members can differ in their site and coverage, and their own records have the known errors."], "members": [{"member": "bare Mo(110)", "note": "The runs have no spin, and for such a Ti cases with and without spin compare poorly.", "RPBE": 453.73, "PBEsol": 453.74}, {"member": "bare Ru(0001)", "note": "The runs have no spin, and for such a Ti cases with and without spin compare poorly."}, {"member": "bare Rh(111)", "note": "The runs have no spin, and for such a Ti cases with and without spin compare poorly.", "RPBE": 454.37, "PBEsol": 454.36}, {"member": "bare W(110)", "note": "The runs have no spin, and for such a Ti cases with and without spin compare poorly.", "RPBE": 454.06, "PBEsol": 454.07}, {"member": "bare Ir(111)", "note": "The runs have no spin, and for such a Ti cases with and without spin compare poorly.", "RPBE": 454.36, "PBEsol": 454.35}]}, {"quantity": "shift from free TiI4's Ti bonded to 4 I, in eV", "methods_and_checks": ["Plane-wave PAW DFT in VASP 6.6.1, as the difference of total energies with and without a core hole, corrected on a surface for the hole's periodic images. Each functional takes the same structure, which r²SCAN+rVV10 in our DFT code relaxed, mostly from a learned potential's proposal. Each element's binding energies are tied to one measured line, so the functionals' agreement on their size shows little, and it's their changes between members that test them. The runs have a frozen core, and on our test molecules r²SCAN's 2p shifts of Al, Si, P and S were on average 6 to 7% larger than all-electron PySCF's, by up to 0.6 eV, and some metals' were off by as large a share or more. A small shift whose initial- and final-state parts nearly cancel can be off by a larger one. A member with unlike atoms of an element gives the sort that its note names. Unless the quantity names an element, that atom can be of another element from one member to the next, as the one that binds comes first. Outside metals each face has its own zero, its vacuum level, so a change of binding energy between faces includes that of their potentials, and spectra wouldn't show it as it stands. Members can differ in their site and coverage, and their own records have the known errors."], "members": [{"member": "bare Mo(110)", "note": "The runs have no spin, and for such a Ti cases with and without spin compare poorly.", "RPBE": -4.6, "PBEsol": -4.33}, {"member": "bare Ru(0001)", "note": "The runs have no spin, and for such a Ti cases with and without spin compare poorly.", "RPBE": -3.8, "PBEsol": -3.54}, {"member": "bare Rh(111)", "note": "The runs have no spin, and for such a Ti cases with and without spin compare poorly.", "RPBE": -3.43, "PBEsol": -3.17}, {"member": "bare W(110)", "note": "The runs have no spin, and for such a Ti cases with and without spin compare poorly.", "RPBE": -4.03, "PBEsol": -3.83}, {"member": "bare Ir(111)", "note": "The runs have no spin, and for such a Ti cases with and without spin compare poorly.", "RPBE": -3.07, "PBEsol": -2.83}]}, {"quantity": "I 3d5/2 binding energy from the Fermi level, in eV", "methods_and_checks": ["Plane-wave PAW DFT in VASP 6.6.1, as the difference of total energies with and without a core hole, corrected on a surface for the hole's periodic images. Each functional takes the same structure, which r²SCAN+rVV10 in our DFT code relaxed, mostly from a learned potential's proposal. Each element's binding energies are tied to one measured line, so the functionals' agreement on their size shows little, and it's their changes between members that test them. The runs have a frozen core, and on our test molecules r²SCAN's 2p shifts of Al, Si, P and S were on average 6 to 7% larger than all-electron PySCF's, by up to 0.6 eV, and some metals' were off by as large a share or more. A small shift whose initial- and final-state parts nearly cancel can be off by a larger one. A member with unlike atoms of an element gives the sort that its note names. Unless the quantity names an element, that atom can be of another element from one member to the next, as the one that binds comes first. Outside metals each face has its own zero, its vacuum level, so a change of binding energy between faces includes that of their potentials, and spectra wouldn't show it as it stands. Members can differ in their site and coverage, and their own records have the known errors."], "members": [{"member": "bare Mo(110)", "note": "3d5/2 of I, bonded to 3 Mo of the surface; its sort is unchecked against measurements", "r²SCAN": 620.2, "RPBE": 620.23, "PBEsol": 620.22}, {"member": "bare Ru(0001)", "note": "3d5/2 of I, bonded to 3 Ru of the surface; its sort is unchecked against measurements", "r²SCAN": 620.02, "RPBE": 620.07, "PBEsol": 620.09}, {"member": "bare Rh(111)", "note": "3d5/2 of I, bonded to 3 Rh of the surface; its sort is unchecked against measurements", "r²SCAN": 619.7, "RPBE": 619.76, "PBEsol": 619.77}, {"member": "bare W(110)", "note": "3d5/2 of I, bonded to 3 W of the surface; its sort is unchecked against measurements", "r²SCAN": 620.44, "RPBE": 620.46, "PBEsol": 620.45}, {"member": "bare Ir(111)", "note": "3d5/2 of I, bonded to 3 Ir of the surface; its sort is unchecked against measurements", "r²SCAN": 619.76, "RPBE": 619.82, "PBEsol": 619.83}], "agreement": {"margin": 0.1, "all methods": {"on_each_member's_sign": {"agree": 5, "disagree": 0}, "on_each_pair's_order": {"agree": 9, "disagree": 0, "too_close_to_tell": 1}}, "RPBE against r²SCAN": {"on_each_member's_sign": {"agree": 5, "disagree": 0}, "on_each_pair's_order": {"agree": 9, "disagree": 0, "too_close_to_tell": 1}, "mean_difference": 0.044, "mean_absolute_difference_as_percent_of_the_mean_size": 0.0, "mean_absolute_difference_in_changes_between_members_as_percent_of_their_mean_size": 5.7}, "PBEsol against r²SCAN": {"on_each_member's_sign": {"agree": 5, "disagree": 0}, "on_each_pair's_order": {"agree": 9, "disagree": 0, "too_close_to_tell": 1}, "mean_difference": 0.048, "mean_absolute_difference_as_percent_of_the_mean_size": 0.0, "mean_absolute_difference_in_changes_between_members_as_percent_of_their_mean_size": 8.9}}}, {"quantity": "shift from free TiI4's I bonded to Ti, in eV", "methods_and_checks": ["Plane-wave PAW DFT in VASP 6.6.1, as the difference of total energies with and without a core hole, corrected on a surface for the hole's periodic images. Each functional takes the same structure, which r²SCAN+rVV10 in our DFT code relaxed, mostly from a learned potential's proposal. Each element's binding energies are tied to one measured line, so the functionals' agreement on their size shows little, and it's their changes between members that test them. The runs have a frozen core, and on our test molecules r²SCAN's 2p shifts of Al, Si, P and S were on average 6 to 7% larger than all-electron PySCF's, by up to 0.6 eV, and some metals' were off by as large a share or more. A small shift whose initial- and final-state parts nearly cancel can be off by a larger one. A member with unlike atoms of an element gives the sort that its note names. Unless the quantity names an element, that atom can be of another element from one member to the next, as the one that binds comes first. Outside metals each face has its own zero, its vacuum level, so a change of binding energy between faces includes that of their potentials, and spectra wouldn't show it as it stands. Members can differ in their site and coverage, and their own records have the known errors."], "members": [{"member": "bare Mo(110)", "note": "", "r²SCAN": -1.32, "RPBE": -1.4, "PBEsol": -1.22}, {"member": "bare Ru(0001)", "note": "", "r²SCAN": -1.08, "RPBE": -1.14, "PBEsol": -0.91}, {"member": "bare Rh(111)", "note": "", "r²SCAN": -1.32, "RPBE": -1.35, "PBEsol": -1.11}, {"member": "bare W(110)", "note": "", "r²SCAN": -0.8, "RPBE": -0.93, "PBEsol": -0.8}, {"member": "bare Ir(111)", "note": "", "r²SCAN": -0.83, "RPBE": -0.91, "PBEsol": -0.7}], "agreement": {"margin": 0.1, "all methods": {"on_each_member's_sign": {"agree": 5, "disagree": 0}, "on_each_pair's_order": {"agree": 8, "disagree": 0, "too_close_to_tell": 2}}, "RPBE against r²SCAN": {"on_each_member's_sign": {"agree": 5, "disagree": 0}, "on_each_pair's_order": {"agree": 8, "disagree": 0, "too_close_to_tell": 2}, "mean_difference": -0.076, "mean_absolute_difference_as_percent_of_the_mean_size": 7.1, "mean_absolute_difference_in_changes_between_members_as_percent_of_their_mean_size": 14.4}, "PBEsol against r²SCAN": {"on_each_member's_sign": {"agree": 5, "disagree": 0}, "on_each_pair's_order": {"agree": 8, "disagree": 0, "too_close_to_tell": 2}, "mean_difference": 0.122, "mean_absolute_difference_as_percent_of_the_mean_size": 11.4, "mean_absolute_difference_in_changes_between_members_as_percent_of_their_mean_size": 32.0}}}, {"quantity": "shift from the substrate's own line, of a surface atom that the species has changed, in eV", "methods_and_checks": ["Plane-wave PAW DFT in VASP 6.6.1, as the difference of total energies with and without a core hole, corrected on a surface for the hole's periodic images. Each functional takes the same structure, which r²SCAN+rVV10 in our DFT code relaxed, mostly from a learned potential's proposal. Each element's binding energies are tied to one measured line, so the functionals' agreement on their size shows little, and it's their changes between members that test them. The runs have a frozen core, and on our test molecules r²SCAN's 2p shifts of Al, Si, P and S were on average 6 to 7% larger than all-electron PySCF's, by up to 0.6 eV, and some metals' were off by as large a share or more. A small shift whose initial- and final-state parts nearly cancel can be off by a larger one. A member with unlike atoms of an element gives the sort that its note names. Unless the quantity names an element, that atom can be of another element from one member to the next, as the one that binds comes first. Outside metals each face has its own zero, its vacuum level, so a change of binding energy between faces includes that of their potentials, and spectra wouldn't show it as it stands. Members can differ in their site and coverage, and their own records have the known errors."], "members": [{"member": "bare Mo(110)", "note": "3d5/2 of surface Mo bonded to 10 Mo, and to Ti and I of the species; its sort is unchecked against measurements", "r²SCAN": -0.34, "RPBE": -0.33, "PBEsol": -0.33}, {"member": "bare Ru(0001)", "note": "3d5/2 of surface Ru bonded to 9 Ru, and to Ti and I of the species; its sort is unchecked against measurements", "r²SCAN": -0.3, "RPBE": -0.29, "PBEsol": -0.28}, {"member": "bare Rh(111)", "note": "3d5/2 of surface Rh bonded to 9 Rh, and to Ti of the species; its sort is unchecked against measurements", "r²SCAN": -0.11, "RPBE": -0.12, "PBEsol": -0.14}, {"member": "bare W(110)", "note": "4f7/2 of surface W bonded to 10 W, and to Ti and I of the species; its sort is unchecked against measurements", "r²SCAN": -0.29, "RPBE": -0.27, "PBEsol": -0.27}, {"member": "bare Ir(111)", "note": "4f7/2 of surface Ir bonded to 9 Ir, and to Ti of the species; its sort is unchecked against measurements", "r²SCAN": -0.33, "RPBE": -0.33, "PBEsol": -0.33}], "agreement": {"margin": 0.1, "all methods": {"on_each_member's_sign": {"agree": 5, "disagree": 0}, "on_each_pair's_order": {"agree": 4, "disagree": 0, "too_close_to_tell": 6}}, "RPBE against r²SCAN": {"on_each_member's_sign": {"agree": 5, "disagree": 0}, "on_each_pair's_order": {"agree": 4, "disagree": 0, "too_close_to_tell": 6}, "mean_difference": 0.006, "mean_absolute_difference_as_percent_of_the_mean_size": 3.6, "mean_absolute_difference_in_changes_between_members_as_percent_of_their_mean_size": 14.0}, "PBEsol against r²SCAN": {"on_each_member's_sign": {"agree": 5, "disagree": 0}, "on_each_pair's_order": {"agree": 4, "disagree": 0, "too_close_to_tell": 6}, "mean_difference": 0.004, "mean_absolute_difference_as_percent_of_the_mean_size": 5.8, "mean_absolute_difference_in_changes_between_members_as_percent_of_their_mean_size": 24.0}}}]}